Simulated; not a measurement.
{"formula": "AgMnInTe3", "space_group": "Cm", "property": "dielectric response", "method": {"name": "r²SCAN+rVV10 finite displacements for the vibrations and the Born charges, by forces and Berry phases, and PBEsol+U (U = 3.9 eV on Mn) perturbation theory for the electronic permittivity, at 0 K, in its magnetic order and averaged over that order's domains", "program": "dft", "known_error": "In our tests on magnetic insulators, nearly all with a U, PBEsol's electronic permittivity on its own structures was typically 17% above the measured one (17 crystals, whose mean errors ran from 5 to 40%), and in CrN, where it stood in as it does here, both permittivities were about 35% above those of one measured film."}, "notes": ["The indices and the reflectance, at normal incidence, hold well below the gap and above the vibrations, and the polarisability is by Clausius and Mossotti's relation. A single permittivity is a mean over directions, and the single index and the reflectance follow from the mean electronic permittivity. The principal indices are listed lowest first, and the birefringence is their spread.", "Tensors have x along a and y in the plane of a and b, and a Born tensor is that of the atom at its site's listed position, with a row for each direction of the field. An element's sites are numbered in the structure's order.", "The listed frequencies are harmonic, at Γ and transverse, with each degenerate set given once. Stability away from Γ wasn't calculated.", "The static permittivity is for a cell that keeps its shape, so it leaves out any part from a piezoelectric strain.", "The values leave out spin–orbit coupling.", "The remaining notes are on the crystal's structure and ground state.", "Without a U, the gap in r²SCAN+rVV10 of a compound with moments on an open d shell can be several times too narrow.", "r²SCAN+rVV10 can choose the wrong magnetic order, or give one to a crystal that really has none."], "caution": "Some of these results are doubtful; see the notes after them.", "structure": {"cell": {"a": 14.939, "b": 4.511, "c": 6.404, "beta": 115.21}, "sites": [["Ag", "2a", 0, 0, 0], ["Mn", "2a", 0.3362, 0, 0.3369], ["In", "2a", 0.6657, 0, 0.6827], ["Te", "2a", 0.17, 0, 0.4168], ["Te", "2a", 0.4946, 0, 0.7472], ["Te", "2a", 0.8357, 0, 0.1008]], "relaxed_in": "r²SCAN+rVV10", "starting_structure": "a calculated one, made by putting other elements into a structure from the Materials Project or the Crystallography Open Database and relaxing it with the learned potential PET-OMat"}, "values": {"static_permittivity": 12.2, "electronic_permittivity": 9.84, "ionic_permittivity": 2.32, "refractive_index": 3.14, "principal_refractive_indices": [3.119, 3.141, 3.153], "birefringence": 0.034, "reflectance_below_the_gap": 0.267, "electronic_polarisability_Å3_per_formula_unit": 34.8, "static_permittivity_tensor": [[11.8, 0, 0], [0, 12.8, 0], [0, 0, 11.9]], "electronic_permittivity_tensor": [[9.79, 0, -0.07], [0, 9.94, 0], [-0.07, 0, 9.8]], "born_charges_e": [{"site": "Ag", "mean": 1.07, "tensor": [[1.04, 0, -0.01], [0, 1.08, 0], [-0.12, 0, 1.09]]}, {"site": "Mn", "mean": 1.83, "tensor": [[1.82, 0, 0.32], [0, 1.78, 0], [-0.22, 0, 1.87]]}, {"site": "In", "mean": 2.75, "tensor": [[2.73, 0, 0.08], [0, 2.93, 0], [0.07, 0, 2.6]]}, {"site": "Te1", "mean": -1.94, "tensor": [[-2.02, 0, 0.25], [0, -2.39, 0], [0.5, 0, -1.4]]}, {"site": "Te2", "mean": -1.81, "tensor": [[-2.07, 0, -0.52], [0, -1.31, 0], [-0.32, 0, -2.06]]}, {"site": "Te3", "mean": -1.9, "tensor": [[-1.51, 0, -0.13], [0, -2.1, 0], [0.08, 0, -2.09]]}], "infrared_active_frequencies_cm-1": [28, 44, 51, 56, 106, 112, 120, 129, 136, 148, 166, 178, 182, 194, 201], "permittivity_that_each_adds": [0.01, 0.16, 0.04, 0.04, 0.06, 0.08, 0.12, 0.01, 0.23, 0.33, 0.28, 0.34, 0.16, 0.21, 0.24], "other_optical_frequencies_cm-1": [], "highest_polar_longitudinal_frequency_cm-1": 210}, "ground_state": {"method": "r²SCAN+rVV10", "program": "dft", "energy_above_hull_meV_per_atom": 21, "magnetic_order": "antiferromagnetic"}, "notes_on_the_results": {"notes": ["Perturbation theory here doesn't take r²SCAN with spin, so the electronic permittivity is PBEsol+U's, on the same structure. HSE06 gave no electronic permittivity. The response to a field didn't converge with the k-points of our usual mesh, and no finer one was run. So PBEsol stood in for HSE06, with a U of 3.9 eV on Mn. In our tests PBEsol+U's value was 8 to 34% above HSE06's in seven magnets, and 81% in one with a narrow gap, so it doesn't compare well with another crystal's in HSE06.", "Of the 2.32 that the ions add to the mean permittivity, 0.34 comes from the vibration at 178 cm⁻¹ (kinetic energy 52% In and 40% Te), 0.33 from that at 148 cm⁻¹ (55% Te and 44% In) and 0.28 from that at 166 cm⁻¹ (54% In and 38% Te). The lowest vibration that adds 0.1 or more is at 44 cm⁻¹ (55% Te, 28% In and 17% Mn), and adds 0.16. The polar vibrations' mean frequency, weighted by what each adds and taken over inverse squares, is 108 cm⁻¹. That leaves out those under 44 cm⁻¹, which together add only 0.01.", "The lowest optical vibration's kinetic energy is 48% Te and 37% Ag, and the highest one's 70% Mn and 29% Te.", "With so narrow a gap the electronic permittivity can be far off.", "For comparison, the crystal was relaxed again and calculated wholly in PBEsol, with a U of 3.9 eV on Mn, without dispersion forces. Its volume there is 0.4% larger. Its gap on the k-mesh is then 0.44 eV. That gives a mean electronic permittivity of 9.97 and a static one of 12.3, with the lowest vibration at 29 cm⁻¹. That relaxation, and any run in PBEsol with phonons or Berry phases, count in this record's times, but not in its values.", "A separate calculation in HSE06, on the structure that is given, and free to go on to a finer k-mesh, gave a mean electronic permittivity of 7.56."]}, "run_times": {"this_property": ["r²SCAN+rVV10 finite-difference Γ-point phonons with their ground state (12 atoms, 60 k-points, spin-polarised): 8.1 min on 16 vCPUs (AMD EPYC).", "r²SCAN+rVV10 single point with Berry-phase polarisation, 37 runs (12 atoms, 120 k-points, spin-polarised): 28 to 84 s each on 16 vCPUs, summing to 29 min.", "HSE06 single point (12 atoms, 24 k-points, spin-polarised): 56 s on 16 vCPUs (AMD EPYC).", "HSE06 DFPT permittivity and Born charges with their ground state (12 atoms, 24 k-points, spin-polarised): 49 min on 32 vCPUs (AMD EPYC).", "PBEsol+U single point, 6 runs (12 atoms, spin-polarised): from 8 s (18 k-points, light settings) to 22 s (24 k-points) on 4 vCPUs (AMD EPYC), summing to 82 s.", "PBEsol+U single point, 3 runs (12 atoms, spin-polarised): from 20 s (100 k-points) to 24 s (128 k-points) on 16 vCPUs (AMD EPYC), summing to 67 s.", "PBEsol+U search for the lowest filling of the orbitals, 3 runs (12 atoms, 8 k-points, spin-polarised, light settings): 6 to 14 s each on 4 vCPUs (AMD EPYC), summing to 30 s.", "PBEsol+U single point with band energies, 4 runs (12 atoms, 100 k-points, spin-polarised): from 28 s (bands at 29 k-points) to 63 s (bands at 197 k-points) on 16 vCPUs, summing to 3.0 min.", "PBEsol+U DFPT permittivity and Born charges with their ground state (12 atoms, 100 k-points, further k-points of its own for the field's response, spin-polarised): 7.8 min on 16 vCPUs (AMD EPYC).", "PBEsol+U relaxation (12 atoms, 60 k-points, spin-polarised, 6 steps): 34 s on 16 vCPUs (AMD EPYC).", "PBEsol+U DFPT Γ-point phonons, permittivity and Born charges with their ground state (12 atoms, 100 k-points, further k-points of its own for the field's response, spin-polarised): 11 min on 16 vCPUs (AMD EPYC).", "Together these used 43 vCPU-hours."]}}